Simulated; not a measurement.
{"formula": "Al2AsP", "space_group": "P-4m2", "property": "point defect", "of": {"defect": "Mg on Al's site"}, "method": {"name": "HSE06 supercell at one k-point, with the atoms held where r²SCAN left them after a search in PBEsol, and corrected for its size", "program": "VASP 6.6.1, with our DFT code for the band gap and the permittivities, and pydefect 0.10.1 for the correction", "known_error": "Only two deep acceptors' levels were checked, which were 0.06 and 0.13 eV deeper than measured; it binds localised holes less deeply than our study in r²SCAN, by up to 2 eV in the widest gaps."}, "notes": ["Charges from +1 to −1 were calculated, in a supercell of 48 atoms whose images lie 10.4 Å apart. There, at one mean-value k-point, away from Γ, VASP relaxed nine defect structures with PBEsol, and then, with r²SCAN, the best at each charge that the defect held. A relaxation stops, often at its first step in the second functional, once it is predicted to gain under 4 meV more in the first or 8 meV in the second, and that gain is counted. One that runs out of steps may have up to 50 meV left. The size correction (after Kumagai and Oba) uses a static permittivity of 9.8 to 9.9 by axis.", "Only the nearest neighbours are listed, so longer bonds may be left out.", "The remaining notes are on the crystal's structure and ground state.", "The gap in r²SCAN is typically 20 to 30% too narrow, by our tests."], "caution": "Some of these results are doubtful; see the notes after them.", "structure": {"cell": {"a": 3.943, "c": 5.578}, "sites": [["Al", "2g", 0, 0.5, 0.2581], ["As", "1a", 0, 0, 0], ["P", "1c", 0.5, 0.5, 0.5]], "relaxed_in": "r²SCAN", "starting_structure": "a calculated one, made by putting other elements into a structure from the Materials Project or the Crystallography Open Database and relaxing it with the learned potential PET-OMat"}, "values": {"host_band_gap_eV": 1.92, "stable_charges": [0, -1], "further_charges_may_be_stable": true, "transition_levels": [{"charges": "0/-1", "above_valence_band_eV": null, "below_conduction_band_eV": null}]}, "ground_state": {"method": "r²SCAN", "program": "our DFT code", "energy_above_hull_meV_per_atom": 7, "magnetic_order": "none"}, "notes_on_the_results": {"notes": ["VASP then ran HSE06 on three of the defect's structures and on the perfect cell, with the atoms held. Those are the states that were stable in r²SCAN or might become so, and the hybrid hasn't tested any other charge. The valence-band top is the perfect cell's highest level, moved by r²SCAN's step from its k-point to the true top, and the gap of 1.9 eV is HSE06's by our DFT code.", "A carrier is widely spread in the hybrid. In so small a cell its exchange with itself and the size correction then make its level too deep, so that isn't settled. In our tests such acceptors came out 0.15 to 0.35 eV deeper than measured.", "As the Fermi level rises through the gap, the defect's charge goes from 0 to −1. (0/−1) isn't settled, and came out 0.39 eV above the valence-band top and 1.53 eV below the conduction-band bottom. No positive state was found to be stable in the gap (but no starting structure put a second hole into the first one's distortion).", "Counting from the valence-band top, the study from r²SCAN's energies, in the same gap, has (0/−1) at 0.50 eV. That study's energy at a charge of 0 isn't plain r²SCAN's, whose self-interaction tends to spread a carrier. The trapped hole's energy is taken from its orbital, as calculated in the same structure without that carrier.", "At a charge of −1, it has 2 P at 2.50 Å and 2 As at 2.54 Å, where Al had 2 P at 2.39 Å and 2 As at 2.44 Å. At a charge of 0, with one unpaired electron and 57% of the atoms' spin on two As, it has 2 P at 2.48 Å and 2 As at 2.62 Å, where Al had 2 P at 2.39 Å and 2 As at 2.44 Å.", "At a charge of 0 a carrier has a wide orbital, which in so small a cell gains up to 0.13 eV too much by exchange with itself, so it may be bound that much less. With self-interaction taken out, the study in r²SCAN traps a hole 0.50 eV from the valence-band top, at a charge of 0. Methods can differ by half an eV or more on such a carrier, even on one structure.", "Another form of this crystal is 3 meV per atom lower, so this one may be unstable to a distortion that this supercell can't hold."]}, "run_times": {"this_property": ["Our DFT code, r²SCAN single point (4 atoms, 96 k-points): 5 s on 4 vCPUs (AMD EPYC).", "Our DFT code, HSE06 single point (4 atoms, 108 k-points): 10 s on 16 vCPUs (AMD EPYC).", "Our DFT code, r²SCAN single point with band energies (4 atoms, 216 k-points, bands at 4 k-points): 6 s on 4 vCPUs (AMD EPYC).", "Our DFT code, r²SCAN DFPT Γ-point phonons, permittivity and Born charges with their ground state (4 atoms, 245 k-points, 700-point k-mesh for the density and further k-points of its own for the field's response): 57 s on 4 vCPUs (AMD EPYC).", "pydefect, finite-size charge corrections, 13 runs: 2 to 3 s each on 4 vCPUs, summing to 31 s.", "Its runs, timed or not, include those on the perfect crystal, and the semilocal search for the defect's structures."]}}